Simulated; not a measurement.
{"formula": "CsAg2MoCl8", "space_group": "P-1", "property": "orbital make-up of the electronic states", "method": {"name": "r²SCAN+U+rVV10 (U = 2.7 eV on Mo), with Löwdin's projections of the states", "program": "our DFT code", "known_error": "In our tests on eleven compounds of Cr to Ni, VASP's U, which acts on other orbitals than our DFT code's, gave the d states 1 to 9 points more of the valence edge, in one made the lowest empty state another band's, and moved the d states' centre up by up to 0.4 eV and the anion's p down by up to 0.6 in the five where those were compared, while another choice of orbitals often changes a share by 10 to 60% of itself."}, "notes": ["Our DFT code projects the states on free atoms' orbitals, made orthogonal by Löwdin's method, and our own script averages over energy, so counts and shares are approximate.", "A shell's centre is the mean energy of the middle 80% of its filled states, over all its element's atoms, and its marks are the means around their 10% and 90% points. Its count includes its share of the bonds, so a formally empty shell has one too.", "Energies are from the Fermi level, and states are counted down to −12 eV, or −17 for Cs 5p, Mo 4d and Cl 3p. A shell may have gaps between its marks, so its centre is a mean and needn't be a level. Weight in a distant band can pull a mark far out, and the centre too.", "The U lowers the filled states of the shell that it acts on and raises the empty ones, so these figures depend on its size.", "Densities of states are of both spins, and are converged to about 5%, except beside narrow peaks and in dips. Those at the Fermi level are averaged over about 0.1 eV, so beside a steep edge they take in its tail.", "The empty d shell of Cs isn't projected on, though those of Ca, Sr and Ba are. So the other atoms' figures take in part of that weight, and can read up to about a fifth higher than they would beside one of those three.", "The rest of the states lies in shells that aren't named, such as most elements' outer s, or in no orbital, as between the atoms. Most metals' empty p shells aren't projected on, so their neighbours' counts and shares take in part of that weight.", "These states are calculated without spin–orbit coupling, which would split Cs 5p.", "The remaining notes are on the crystal's structure and ground state.", "r²SCAN+U+rVV10 can choose the wrong magnetic order, or give one to a crystal that really has none."], "caution": "The crystal's structure or ground state is in some doubt; see the notes after the results.", "structure": {"cell": {"a": 6.508, "b": 6.391, "c": 7.796, "alpha": 79.31, "beta": 85.18, "gamma": 88.53}, "sites": [["Cs", "1a", 0, 0, 0], ["Ag", "2i", 0.5033, 0.4841, 0.7664], ["Mo", "1g", 0, 0.5, 0.5], ["Cl", "2i", 0.0324, 0.5548, 0.789], ["Cl", "2i", 0.1874, 0.8144, 0.3899], ["Cl", "2i", 0.3239, 0.2951, 0.5212], ["Cl", "2i", 0.4816, 0.2272, 0.0521]], "relaxed_in": "r²SCAN+U+rVV10 (U = 2.7 eV on Mo)", "starting_structure": "a calculated one from the Alexandria database"}, "values": {"filled_shells": {"Cs 5p": {"electrons_per_atom": 6.0, "centre_eV": -6.78, "lower_mark_eV": -6.9, "upper_mark_eV": -6.2}, "Ag 4d": {"electrons_per_atom": 9.7, "centre_eV": -2.52, "lower_mark_eV": -4.0, "upper_mark_eV": -1.0}, "Mo 4d": {"electrons_per_atom": 4.4, "centre_eV": null, "lower_mark_eV": null, "upper_mark_eV": -1.0}, "Cl 3p": {"electrons_per_atom": 5.4, "centre_eV": -2.64, "lower_mark_eV": -4.5, "upper_mark_eV": -1.0}}, "states_at_the_fermi_level_per_eV_per_atom": 0.22, "mean_states_per_eV_per_atom_in_ranges_from_the_fermi_level": {"−1.5 to 0 eV": 0.84, "−0.3 to 0 eV": 0.45, "0 to 0.3 eV": 0.16, "0 to 1.5 eV": 0.11}, "shares_at_the_fermi_level_percent": {"Cl 3p": 56, "Ag 4d": 38, "Mo 4d": 4, "the rest": 2}, "states_at_the_fermi_level_per_eV_per_atom_of_its_element": {"Ag 4d": 0.51, "Mo 4d": 0.098, "Cl 3p": 0.19}}, "ground_state": {"method": "r²SCAN+U+rVV10", "program": "our DFT code", "energy_above_hull_meV_per_atom": 56, "magnetic_order": "ferromagnetic", "kind_of_order_is_decided_in_this_method": false}, "notes_on_the_results": {"notes": ["Part of Mo 4d lies far down, among the s bands, which pull its lower mark down to −8.5 eV, and can pull its centre too, which comes out at −3.81 eV, so neither is given as a value.", "Within 1.5 eV of the Fermi level the density of states, per eV and atom and averaged over about 0.1 eV, is highest (1.71) at −1.40 eV. Within 1.5 eV of the Fermi level it is lowest (0.000) at +1.45 eV.", "The remaining notes are on the crystal's structure and ground state.", "The crystal's relaxation moved far from the starting structure.", "The magnetic order is undecided, since the lowest states are too close to rank with confidence.", "The electrons with a U may settle in several states, and this is the lowest that a search found in this cell.", "The crystal comes out as a metal with its U, which suits insulators: a U favours moments, and an order of charges or orbitals that would open a gap can be missed."]}, "run_times": {"this_property": ["Our DFT code, r²SCAN+U+rVV10 single point with density of states (12 atoms, 180 k-points, 990-point k-mesh for the density of states, spin-polarised): 4.2 min on 16 vCPUs (Intel Xeon)."]}}